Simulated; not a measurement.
{"formula": "CdSbS2Cl", "space_group": "Pnma", "property": "point defect", "of": {"defect": "Fe on Sb's site"}, "method": {"name": "DD-RSH-CAM supercell at one k-point, with the atoms held where r²SCAN left them after a search in PBEsol, and corrected for its size", "program": "VASP 6.6.1, with our DFT code for the band gap and the permittivities, and pydefect 0.10.1 for the correction", "known_error": "Only four levels of V to Ni in semiconductors were checked, which were 0.5 eV from measured ones on average and up to 1.2."}, "notes": ["Charges from +3 to −3 were calculated, in a supercell of 60 atoms whose images lie 9.7 Å apart. There, at one mean-value k-point, away from Γ, VASP relaxed 37 defect structures with PBEsol, and then, with r²SCAN, the best at each charge that the defect held. A relaxation stops, often at its first step in the second functional, once it is predicted to gain under 4 meV more in the first or 8 meV in the second, and that gain is counted. One that runs out of steps may have up to 50 meV left. The size correction (after Kumagai and Oba) uses a static permittivity of 14 to 63 by axis.", "Where Fe has a partly filled d or f shell, its levels are less sure, since its structures and spins come from semilocal functionals, and a hybrid too can misplace such a shell.", "Only the nearest neighbours are listed, so longer bonds may be left out.", "The remaining notes are on the crystal's structure and ground state.", "The gap in r²SCAN is typically 20 to 30% too narrow, by our tests."], "caution": "Some of these results are doubtful; see the notes after them.", "values": {"host_band_gap_eV": 2.65, "stable_charges": [0, -1], "transition_levels": [{"charges": "0/-1", "above_valence_band_eV": 0.88, "below_conduction_band_eV": 1.77}]}, "structure": {"cell": {"a": 9.689, "b": 3.923, "c": 12.589}, "sites": [["Cd", "4c", -0.0029, 0.25, 0.2321], ["Sb", "4c", 0.316, 0.25, 0.9654], ["S", "4c", 0.0516, 0.25, 0.6104], ["S", "4c", 0.2392, 0.25, 0.3324], ["Cl", "4c", 0.431, 0.25, 0.6084]], "relaxed_in": "r²SCAN", "starting_structure": "a measured one from the Crystallography Open Database"}, "ground_state": {"method": "r²SCAN", "program": "our DFT code", "energy_above_hull_meV_per_atom": 0, "magnetic_order": "none"}, "notes_on_the_results": {"notes": ["VASP then ran DD-RSH-CAM on six of the defect's structures and on the perfect cell, with the atoms held. Those are the states that were stable in r²SCAN or might become so, with any other spin that lay lowest in PBEsol but that neither of the two could hold, and the hybrid hasn't tested any other charge. The valence-band top is the perfect cell's highest level, moved by r²SCAN's step from its k-point to the true top, and the gap of 2.7 eV is DD-RSH-CAM's by our DFT code. These values leave out spin–orbit coupling, which narrows the ground state's gap by 0.06 eV. DD-RSH-CAM's share of exact exchange falls from 100% at short range to 14% at long range, which is the inverse of the crystal's electronic permittivity, and is half way between at 0.4 Å.", "As the Fermi level rises through the gap, the defect's charge goes from 0 to −1. (0/−1) lies 0.88 eV above the valence-band top and 1.77 eV below the conduction-band bottom. No positive state was found to be stable in the gap (though the crossing (+1/0) lies only 0.09 eV inside the valence band).", "Counting from the valence-band top, the study from r²SCAN's energies, in HSE06's gap of 2.4 eV, has (+2/+1) at 0.19 eV; (+1/0) at 0.22 eV; (0/−1) at 1.27 eV. That puts (+2/+1) 2.21 eV, (+1/0) 2.19 eV and (0/−1) 1.14 eV below HSE06's conduction-band bottom.", "At a charge of −1, with four unpaired electrons and 98% of the atoms' spin on one Fe, it has 5 S at 2.32 to 2.65 Å, where Sb had 5 S at 2.47 to 2.97 Å, and lies 0.5 Å off the site. At a charge of 0, with five unpaired electrons and 90% of the atoms' spin on one Fe, it has 5 S at 2.23 to 2.52 Å, where Sb had 5 S at 2.47 to 2.97 Å, and lies 0.7 Å off the site.", "In DD-RSH-CAM some of the charge is in a band at a charge of +3 and −2, so those are left out.", "At a charge of +2, DD-RSH-CAM leaves a force of 2.4 eV/Å, net of any in the perfect cell, on an atom of a localised state that misses being stable by 0.42 eV, so that state might gain up to some tenths of an eV by relaxing.", "These further numbers aren't settled. A state at a charge of −2 isn't counted, since some of the charge is in a band. If it is counted, then by DD-RSH-CAM's own states, at +3, +2, +1, 0, −1 and −2, (−1/−2) lies 0.02 eV below the conduction-band bottom. The energy of so spread an electron depends on the cell. At its one k-point, the perfect crystal's lowest empty level lies 0.36 eV above the conduction-band bottom, and the electron gains up to 0.23 eV by exchange with itself."]}, "run_times": {"this_property": ["Our DFT code, r²SCAN DFPT permittivity and Born charges with their ground state (20 atoms, 40 k-points, further k-points of its own for the field's response): 80 s on 16 vCPUs (AMD EPYC).", "Our DFT code, RPA@r²SCAN dielectric matrix at one q-point with its ground state (20 atoms, 2 k-points, 1,996 empty bands, 150 eV screening cutoff): 91 s on 16 vCPUs (AMD EPYC).", "Our DFT code, DD-RSH-CAM single point (20 atoms, 24 k-points): 2.2 min on 32 vCPUs (Intel Xeon).", "Our DFT code, DD-RSH-CAM's screened stand-in single point with band energies (20 atoms, 24 k-points, bands at 3 k-points): 2.2 min on 32 vCPUs (AMD EPYC).", "Our DFT code, r²SCAN single point, 2 runs (20 atoms): 15 s (20 k-points) and 27 s (84 k-points) on 4 vCPUs (AMD EPYC).", "Our DFT code, HSE06 single point with band energies (20 atoms, 24 k-points, bands at 3 k-points): 2.1 min on 32 vCPUs (AMD EPYC).", "Our DFT code, r²SCAN single point with band energies (20 atoms, 48 k-points, bands at 4 k-points): 20 s on 4 vCPUs (AMD EPYC).", "Our DFT code, r²SCAN DFPT Γ-point phonons, permittivity and Born charges with their ground state (20 atoms, 40 k-points, further k-points of its own for the field's response): 2.2 min on 16 vCPUs (AMD EPYC).", "pydefect, finite-size charge corrections, 44 runs: 2 to 5 s each on 4 vCPUs, summing to 2.0 min.", "Its runs, timed or not, include those on the perfect crystal, and the semilocal search for the defect's structures."]}}